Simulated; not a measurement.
{"material": "ZrMo₂ on c-BN(001)", "family": "contacts to nitride semiconductors", "design": {"semiconductor": "c-BN", "face": "(001)", "contact": "ZrMo2"}, "name": "ZrMo₂ on c-BN(001)", "semiconductor": "c-BN", "semiconductor_face": "(001)", "contact": "ZrMo2", "contact_structure": "relaxed from COD 1522745", "contact_space_group": "Fd-3m", "spin": "none, so any magnetic order is left out", "terminating_element": null, "segregated_element": null, "method": "Periodic cells of alternating semiconductor and contact, each with two interfaces and its own orientation of the contact, which takes the strain. The learned potential PET-MAD chose each cell's endings and arrangement. Our DFT code then relaxed all but the semiconductor's middle in r²SCAN (PAW, 480 eV). A barrier joins r²SCAN's Fermi level to the bulk's HSE06 band edges through the electrostatic potential in that middle, with spin–orbit coupling in the valence edge. It and the interface energy are means of the cell's two interfaces. The interface energy is against the bulk semiconductor and the strained contact, whose strain energy is the learned potential's, at the chemical potentials given, which are in the middle of any range that is left free, and against the pure element for any added atoms. That with no reservoir has each cell at the potentials that favour it least, of those that the two crystals allow. A relaxation has settled once its forces are under 0.12 eV/Å and the next step promises under 0.03 eV, or once they are under 0.35 eV/Å and two steps have gained under 0.03 eV.", "check_against_measurements": {"summary": "This method failed its comparison with measurements on such contacts. Against published electron barriers of 13 contacts on GaN and AlN, it was 1.16 eV off (root mean square), though studies of n-type and p-type layers differ by more than that among themselves. Within one study, the difference between two contacts was 1.00 eV off, which is worse than the 0.42 eV of predicting none. AlGaN₂, BN, most compounds and interface energies are unchecked. That comparison came before the search was made to favour stoichiometric faces, and a rerun of most of its cases was still worse than predicting none. The calculated gaps of GaN and AlN are 3.15 and 5.61 eV, against a measured 3.43 (Liu et al., MRS Proceedings) and 6.02 (Physical Review B 82, 075208, 2010). So these values are this method's, and aren't known to be a real contact's.", "properties": {}}, "notes": ["with one cell, the barrier is that of the arrangement found, and another search could give a different one", "every interface is clean and at 0 K; the search lets the outer 3 to 4 Å of each crystal mix, which for a reactive metal can take up most or all of the contact, as that may be only 11 Å thick", "the search is short and can miss the lowest arrangement, and the barriers have no image lowering or band bending", "the k-mesh is shifted to leave out the zone's centre, so states at a band's very edge aren't sampled; a negative barrier means that the Fermi level lies in the band, and its size is rough", "VASP supplied the band edges' small steps from the k-mesh to the true extrema, and the spin–orbit shift", "in choosing the cells, any more or less N than a stoichiometric face has was priced at whichever end of the semiconductor's range of chemical potentials favours it least"], "electron_barrier_eV": 3.6, "hole_barrier_eV": 2.19, "hse06_band_gap_eV": 5.78, "interface_energy_J_per_m2": 3.23, "interface_energy_with_no_reservoir_J_per_m2": 3.54, "values_are": "means over the cells", "cells_without_a_result": 0, "barrier_standard_error_eV": 0.27, "barrier_standard_error_is": "from the 0.27 eV by which such a contact's cells usually scatter", "chemical_potentials_against_the_elements_eV": {"B": -1.32, "N": -1.32, "Zr": -0.2, "Mo": -0.1}, "cells": [{"contact_face": "(110)", "contact_strains_percent": [0.9, -4.8], "area_angstrom2": 39.2, "formula": "B57Mo22N58Zr12", "electron_barrier_eV": 3.6, "hole_barrier_eV": 2.19, "interface_energy_J_per_m2": 3.23, "rough_electron_barriers_at_the_semiconductors_upper_and_lower_faces_from_the_field_in_its_middle_eV": [3.66, 3.53], "k_mesh": [6, 4, 1], "largest_force_eV_per_angstrom": 0.336, "relaxation_settled": true, "thickest_mixed_layer_angstrom": 0.0, "contact_atoms": 34, "contact_atoms_over_3.6_angstrom_from_the_semiconductors": 22, "structure_from_the_learned_potential": {"lattice_angstrom": [[5.11, 0.0, 0.0], [0.0, 7.665, 0.0], [-1.484, -0.407, 33.072]], "species": ["Zr", "Mo", "Mo", "Zr", "Mo", "Mo", "Zr", "Zr", "Mo", "Mo", "B", "N", "N", "N", "N", "B", "B", "B", "B", "B", "B", "N", "N", "N", "N", "N", "N", "B", "B", "B", "B", "B", "B", "N", "N", "N", "N", "N", "N", "B", "B", "B", "B", "B", "B", "N", "N", "N", "N", "N", "N", "B", "B", "B", "B", "B", "B", "N", "N", "N", "N", "N", "N", "B", "B", "B", "B", "B", "B", "N", "N", "N", "N", "N", "N", "B", "B", "B", "B", "B", "B", "N", "N", "N", "N", "N", "N", "B", "B", "B", "B", "B", "B", "N", "N", "N", "N", "N", "N", "B", "B", "B", "B", "B", "B", "N", "N", "N", "N", "N", "N", "B", "B", "B", "B", "B", "B", "N", "N", "N", "N", "N", "N", "B", "B", "Zr", "Zr", "Mo", "Mo", "Mo", "Mo", "Mo", "Mo", "Zr", "Zr", "Mo", "Mo", "Mo", "Zr", "Mo", "Zr", "Mo", "Mo", "Mo", "Zr", "Mo", "Zr", "Mo", "Mo"], "cartesian_positions_angstrom": [[2.778, 2.6, -12.29], [1.462, 5.54, -12.266], [4.023, 5.538, -12.259], [0.208, 0.697, -12.188], [0.213, 3.552, -11.001], [2.722, 7.492, -10.871], [2.75, 4.515, -9.713], [0.07, 6.467, -9.441], [1.549, 1.704, -9.427], [3.999, 1.909, -9.239], [0.684, 3.534, -8.725], [1.167, 4.893, -8.123], [3.911, 0.13, -8.122], [1.308, 0.107, -8.1], [3.812, 5.141, -8.061], [2.601, 7.669, -7.288], [2.547, 5.092, -7.219], [0.038, 0.055, -7.215], [2.856, 2.511, -7.186], [4.879, 2.578, -7.188], [5.041, 5.1, -7.181], [2.562, 3.799, -6.339], [2.537, 6.385, -6.344], [0.006, 6.397, -6.3], [2.586, 1.286, -6.312], [0.027, 1.312, -6.308], [5.06, 3.83, -6.279], [1.277, 3.806, -5.419], [3.821, 6.39, -5.42], [1.286, 6.397, -5.419], [1.3, 1.299, -5.416], [3.85, 1.275, -5.396], [3.813, 3.83, -5.368], [1.279, 5.106, -4.534], [3.822, 5.112, -4.511], [1.282, 0.004, -4.521], [1.283, 2.558, -4.502], [3.834, 7.664, -4.518], [3.83, 2.551, -4.494], [2.555, 0.0, -3.613], [2.559, 2.555, -3.597], [2.55, 5.111, -3.606], [5.113, 0.001, -3.611], [5.111, 2.554, -3.597], [5.113, 5.109, -3.614], [2.555, 1.278, -2.71], [2.555, 3.832, -2.71], [2.555, 6.387, -2.71], [5.11, 1.278, -2.71], [5.11, 3.832, -2.71], [5.11, 6.387, -2.71], [3.832, 6.387, -1.807], [3.832, 1.278, -1.807], [3.832, 3.832, -1.807], [1.278, 6.387, -1.807], [1.278, 1.278, -1.807], [1.278, 3.832, -1.807], [3.832, 7.665, -0.903], [3.832, 2.555, -0.903], [3.832, 5.11, -0.903], [1.278, 7.665, -0.903], [1.278, 2.555, -0.903], [1.278, 5.11, -0.903], [0.0, 5.11, 0.0], [0.0, 0.0, 0.0], [0.0, 2.555, 0.0], [2.555, 5.11, 0.0], [2.555, 0.0, 0.0], [2.555, 2.555, 0.0], [0.0, 6.387, 0.903], [0.0, 1.278, 0.903], [0.0, 3.832, 0.903], [2.555, 6.387, 0.903], [2.555, 1.278, 0.903], [2.555, 3.832, 0.903], [1.278, 3.832, 1.807], [1.278, 6.387, 1.807], [1.278, 1.278, 1.807], [3.832, 3.832, 1.807], [3.832, 6.387, 1.807], [3.832, 1.278, 1.807], [1.278, 5.11, 2.71], [1.278, 7.665, 2.71], [1.278, 2.555, 2.71], [3.832, 5.11, 2.71], [3.832, 7.665, 2.71], [3.832, 2.555, 2.71], [2.557, 2.557, 3.604], [2.557, 5.106, 3.605], [2.554, -0.005, 3.603], [-0.001, 2.556, 3.602], [-0.001, 5.107, 3.603], [0.002, -0.004, 3.605], [0.001, 1.279, 4.498], [2.551, 1.277, 4.499], [5.117, 3.832, 4.508], [2.561, 3.833, 4.512], [0.006, 6.38, 4.509], [2.556, 6.38, 4.509], [1.276, 1.277, 5.39], [3.833, 1.279, 5.386], [1.284, 3.832, 5.408], [1.282, 6.388, 5.408], [3.84, 3.841, 5.405], [3.837, 6.39, 5.403], [1.28, 2.553, 6.29], [1.282, 7.666, 6.294], [3.835, 2.558, 6.288], [3.835, 0.002, 6.289], [1.286, 5.106, 6.325], [3.842, 5.122, 6.326], [2.563, 2.516, 7.19], [0.008, 0.041, 7.192], [-0.001, 2.516, 7.191], [2.556, 0.044, 7.194], [0.01, 5.113, 7.222], [2.565, 5.114, 7.222], [2.558, 1.283, 8.062], [0.004, 1.278, 8.062], [5.081, 3.806, 8.139], [2.591, 3.805, 8.137], [2.527, 6.417, 8.14], [0.036, 6.416, 8.139], [3.836, 3.605, 8.921], [1.281, 6.614, 8.923], [3.835, 0.254, 9.534], [1.279, 2.3, 9.541], [0.004, 5.106, 9.991], [2.557, 5.107, 9.99], [3.836, 3.166, 11.228], [1.28, 7.046, 11.229], [0.005, 1.273, 12.531], [2.56, 1.272, 12.531], [3.838, 6.091, 12.636], [1.283, 4.118, 12.638], [3.837, 3.14, 13.995], [1.284, 7.065, 13.99], [0.003, 5.104, 15.329], [3.836, 0.311, 15.338], [2.56, 5.104, 15.33], [1.281, 2.23, 15.341], [1.278, 7.022, 16.704], [3.836, 3.18, 16.714], [2.558, 1.253, 18.081], [1.28, 4.139, 18.064], [0.005, 1.252, 18.081], [3.832, 6.071, 18.077], [3.839, 3.189, 19.404], [1.276, 7.015, 19.461]]}, "structure_relaxed_in_r2scan": {"lattice_angstrom": [[5.11, 0.0, 0.0], [0.0, 7.665, 0.0], [-1.509, -0.418, 33.094]], "species": ["Zr", "Mo", "Mo", "Zr", "Mo", "Mo", "Zr", "Zr", "Mo", "Mo", "B", "N", "N", "N", "N", "B", "B", "B", "B", "B", "B", "N", "N", "N", "N", "N", "N", "B", "B", "B", "B", "B", "B", "N", "N", "N", "N", "N", "N", "B", "B", "B", "B", "B", "B", "N", "N", "N", "N", "N", "N", "B", "B", "B", "B", "B", "B", "N", "N", "N", "N", "N", "N", "B", "B", "B", "B", "B", "B", "N", "N", "N", "N", "N", "N", "B", "B", "B", "B", "B", "B", "N", "N", "N", "N", "N", "N", "B", "B", "B", "B", "B", "B", "N", "N", "N", "N", "N", "N", "B", "B", "B", "B", "B", "B", "N", "N", "N", "N", "N", "N", "B", "B", "B", "B", "B", "B", "N", "N", "N", "N", "N", "N", "B", "B", "Zr", "Zr", "Mo", "Mo", "Mo", "Mo", "Mo", "Mo", "Zr", "Zr", "Mo", "Mo", "Mo", "Zr", "Mo", "Zr", "Mo", "Mo", "Mo", "Zr", "Mo", "Zr", "Mo", "Mo"], "cartesian_positions_angstrom": [[2.787, 2.612, -12.256], [1.482, 5.556, -12.25], [4.042, 5.552, -12.255], [0.22, 0.72, -12.155], [0.193, 3.579, -11.013], [2.747, 7.524, -10.853], [2.747, 4.52, -9.718], [0.059, 6.482, -9.389], [1.543, 1.696, -9.41], [3.956, 1.927, -9.297], [0.688, 3.555, -8.721], [1.164, 4.888, -8.116], [3.9, 0.105, -8.144], [1.326, 0.07, -8.129], [3.803, 5.13, -8.076], [2.607, 7.662, -7.297], [2.551, 5.091, -7.219], [0.041, 0.066, -7.231], [2.84, 2.516, -7.197], [4.896, 2.578, -7.197], [5.034, 5.091, -7.178], [2.555, 3.796, -6.336], [2.533, 6.378, -6.342], [0.002, 6.401, -6.321], [2.582, 1.276, -6.329], [0.021, 1.311, -6.318], [5.058, 3.822, -6.281], [1.268, 3.809, -5.424], [3.823, 6.388, -5.43], [1.274, 6.397, -5.425], [1.298, 1.294, -5.434], [3.842, 1.272, -5.407], [3.809, 3.828, -5.376], [1.271, 5.104, -4.525], [3.819, 5.112, -4.507], [1.277, 0.009, -4.522], [1.278, 2.552, -4.518], [3.83, 7.665, -4.518], [3.826, 2.545, -4.5], [2.548, 0.0, -3.615], [2.55, 2.554, -3.606], [2.544, 5.112, -3.612], [5.111, -0.001, -3.615], [5.109, 2.554, -3.608], [5.106, 5.111, -3.613], [2.555, 1.278, -2.71], [2.555, 3.832, -2.71], [2.555, 6.387, -2.71], [5.11, 1.278, -2.71], [5.11, 3.832, -2.71], [5.11, 6.387, -2.71], [3.832, 6.387, -1.807], [3.832, 1.278, -1.807], [3.832, 3.832, -1.807], [1.278, 6.387, -1.807], [1.278, 1.278, -1.807], [1.278, 3.832, -1.807], [3.832, 7.665, -0.903], [3.832, 2.555, -0.903], [3.832, 5.11, -0.903], [1.278, 7.665, -0.903], [1.278, 2.555, -0.903], [1.278, 5.11, -0.903], [0.0, 5.11, 0.0], [0.0, 0.0, 0.0], [0.0, 2.555, 0.0], [2.555, 5.11, 0.0], [2.555, 0.0, 0.0], [2.555, 2.555, 0.0], [0.0, 6.387, 0.903], [0.0, 1.278, 0.903], [0.0, 3.832, 0.903], [2.555, 6.387, 0.903], [2.555, 1.278, 0.903], [2.555, 3.832, 0.903], [1.278, 3.832, 1.807], [1.278, 6.387, 1.807], [1.278, 1.278, 1.807], [3.832, 3.832, 1.807], [3.832, 6.387, 1.807], [3.832, 1.278, 1.807], [1.278, 5.11, 2.71], [1.278, 7.665, 2.71], [1.278, 2.555, 2.71], [3.832, 5.11, 2.71], [3.832, 7.665, 2.71], [3.832, 2.555, 2.71], [2.556, 2.56, 3.61], [2.555, 5.118, 3.612], [2.554, -0.002, 3.611], [-0.001, 2.561, 3.611], [-0.0, 5.117, 3.612], [0.001, -0.002, 3.612], [-0.007, 1.28, 4.507], [2.544, 1.28, 4.506], [5.117, 3.843, 4.516], [2.556, 3.842, 4.515], [-0.001, 6.386, 4.525], [2.562, 6.387, 4.524], [1.27, 1.278, 5.407], [3.824, 1.273, 5.404], [1.282, 3.826, 5.423], [1.281, 6.387, 5.429], [3.836, 3.833, 5.421], [3.834, 6.396, 5.431], [1.281, 2.552, 6.308], [1.279, 7.669, 6.31], [3.834, 2.551, 6.304], [3.836, 0.005, 6.314], [1.272, 5.094, 6.34], [3.827, 5.12, 6.338], [2.561, 2.511, 7.218], [0.007, 0.043, 7.222], [-0.002, 2.512, 7.216], [2.552, 0.04, 7.221], [-0.006, 5.109, 7.244], [2.551, 5.112, 7.244], [2.559, 1.276, 8.102], [-0.003, 1.279, 8.102], [5.084, 3.806, 8.154], [2.586, 3.808, 8.153], [2.529, 6.411, 8.158], [0.028, 6.41, 8.155], [3.835, 3.635, 8.921], [1.277, 6.581, 8.922], [3.835, 0.276, 9.536], [1.279, 2.278, 9.535], [0.002, 5.108, 10.023], [2.556, 5.108, 10.019], [3.831, 3.162, 11.258], [1.279, 7.057, 11.26], [0.002, 1.278, 12.539], [2.557, 1.279, 12.535], [3.834, 6.095, 12.595], [1.278, 4.128, 12.596], [3.834, 3.17, 13.994], [1.279, 7.049, 13.994], [-0.002, 5.107, 15.35], [3.832, 0.313, 15.336], [2.55, 5.111, 15.346], [1.276, 2.239, 15.334], [1.274, 7.024, 16.722], [3.83, 3.195, 16.714], [2.554, 1.264, 18.097], [1.274, 4.137, 18.083], [0.006, 1.262, 18.09], [3.825, 6.085, 18.1], [3.837, 3.193, 19.405], [1.264, 7.018, 19.482]]}}], "notes_on_the_results": {"notes": ["the search could add or remove atoms at the chemical potentials given, as if from a reservoir, and the interface energy includes what that gained; had the two crystals been their only source, with pure elements left over, the same cells would give 3.54 J/m², or less if those elements reacted in turn"]}, "run_times": ["structure search with the learned potential PET-MAD, 3 runs (97 to 149 atoms): 773 to 887 s each on 16 vCPUs (AMD EPYC).", "r²SCAN relaxation in our DFT code (149 atoms): 285 s on 16 vCPUs (Intel Xeon).", "r²SCAN single point in our DFT code (149 atoms): 558 s on 16 vCPUs (Intel Xeon)."]}